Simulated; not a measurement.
{"property": "XPS core-level shifts at a defect", "host": "β-Ga₂O₃", "formula": "Ga2O3", "space_group": "C2/m", "defect": "Be on a site of Ga next to Si on a site of Ga", "symbol": "Be_Ga–Si_Ga(0)", "charge": 0, "series": ["Core-level shifts of Be in β-Ga₂O₃", "Core-level shifts of Si in β-Ga₂O₃", "Core-level shifts of the host's atoms around a guest on a site of Ga next to Si on a site of Ga in β-Ga₂O₃"], "method": "Every value is calculated by DFT, and not measured, in the plane-wave PAW program VASP 6.6.1. The cell has 170 sites, on a lattice from r²SCAN in our DFT code, with one mean-value k-point, a cutoff of 410 eV, a finer grid for the density than usual and the PAW files Be_GW, Ga_d_GW, O and Si_GW. The start is the lowest state of this charge in an earlier search of many sites, shapes and spins, in r²SCAN and HSE06. Its relaxation is in the meta-GGA r²SCAN, as a closed shell. That state's bonds, charges and core levels are used to choose at most three atoms, within 5.5 Å of the defect. On that structure, r²SCAN, the screened hybrid HSE06 and the GGA PBEsol give each one's binding energy as the difference of two total energies (ΔSCF), without and with a whole core hole. Its electron leaves the cell, the valence electrons relax, and the atoms and the other core electrons are held. The hole has no spin, and there is no spin–orbit coupling. Such an energy holds a constant of the PAW file, so only its shift is given, from a reference in the same supercell. Our own code aligns each cell with the perfect one by its far atoms' core levels, and takes out the potential of a charged defect's images, as Kumagai and Oba's point charges (Phys. Rev. B 89, 195205) in the crystal's calculated static permittivity. Bader charges are from critic2, with the smooth valence density summed in the whole density's basins, so they can differ from all-electron ones. The warm-ups start from neutral atoms' density, which in a charged cell draws a harmless warning from VASP's mixer (BRMIX).", "definitions": "A positive shift is to a higher binding energy. It's that between two peaks of one sample, with one Fermi level, in the limit of few defects. A defect that moves the Fermi level also moves all the peaks together, which isn't counted. A charged defect's own potential is counted, with no screening by free carriers or by a nearby defect of the other sign. The initial-state part is from the Kohn–Sham core level in the ground state, and the screening part is the rest, which is negative where the electrons screen the hole better than at the reference. The final state is the one that an SCF with a closed shell reached, and there are no satellites, widths or intensities. Few atoms lie beside a dilute defect, so a shift doesn't show that its peak could be seen. A small v is a vacancy.", "lab_check": "This method missed its lab check, whose mark was a mean miss of 25%. On 36 shifts of a host's atom with one or two known bonds changed, r²SCAN's mean miss was 0.63 eV, or 56% of the measured shifts' mean size (59% in HSE06 and 52% in PBEsol). Of the 34 that were measured at 0.3 eV or more, it gave 33 the right sign and 1 almost no shift, but it gave the smaller shift of Si–H in silicon the wrong sign. All are lines of O, C, Si, Ge or As, so no metal's line was checked, and none was measured at a lone defect in a bulk crystal. They are of the same bond at a surface, at an interface or in a film, where its strain, screening and charge differ. Our shift was too large in 13 of the 14 where our defect was charged (mostly O–H), and too small in 15 of the 22 where it was neutral. On 6 shifts between two forms of a guest, mostly in heavily doped or implanted samples, r²SCAN's mean miss was 2.55 eV (89%), with every sign right. Most of that miss is from two shifts in SiO₂ between forms of opposite charge, which it made about 2.5 times too large.", "known_error": "In our tests in r²SCAN, a cell about twice as large moved 35 shifts at 16 charged defects by a mean 0.02 eV (1.5% of their mean size) and at most 0.08, and 12 shifts at 6 neutral ones by a mean 0.04 eV (6%) and at most 0.15, at a deep defect in silicon. A cutoff of 600 eV with harder PAW files for the light elements moved 20 shifts by a mean 0.01 eV (0.7%). Like atoms' core levels in the perfect cells differ by up to 0.04 eV, and mostly by under 0.01, so a shift of under 0.1 eV means little. Searching 61 defects again, with three times the random moves, found a lower state at 7 of their 183 stable charges (4%).", "notes": ["For Be 1s, r²SCAN's initial-state shifts are rough, and so are its screening parts. The whole shifts aren't affected.", "In our tests on a few gas molecules, the frozen core of this PAW file for Si made Si 2p shifts about 10% larger than all-electron ΔSCF's in PySCF with bonds to F or Cl, and about 20% with bonds to O."], "lines": [{"line": "Be 1s", "atom": "Be1", "which": "the defect's own Be", "neighbours_in_r²SCAN": "4 O at 1.65 to 1.78 Å", "Bader_charge_in_r²SCAN_e": 1.75, "against": "the line of Be_Ga(-1) in the same crystal", "shift_eV": {"r²SCAN": 0.68, "HSE06": 0.7, "PBEsol": 0.67}, "agreement_between_methods": "The three methods agree on the sign. They span 0.03 eV, or 4% of their mean size.", "parts_in_r²SCAN_eV": {"initial_state": 0.67, "screening": 0.01}, "alignment_and_images_included_in_r²SCAN_eV": 0.3, "reference_sites_in_r²SCAN": [{"neighbours": "4 O at 1.65 to 1.83 Å", "Bader_charge_e": 1.74}]}, {"line": "Si 2p", "atom": "Si2", "which": "the defect's own Si", "neighbours_in_r²SCAN": "4 O at 1.64 to 1.67 Å", "Bader_charge_in_r²SCAN_e": 3.2, "against": "the line of Si_Ga(+1) in the same crystal", "shift_eV": {"r²SCAN": -0.41, "HSE06": -0.42, "PBEsol": -0.39}, "agreement_between_methods": "The three methods agree on the sign. They span 0.03 eV, or 7% of their mean size.", "parts_in_r²SCAN_eV": {"initial_state": -0.42, "screening": 0.01}, "alignment_and_images_included_in_r²SCAN_eV": -0.36, "reference_sites_in_r²SCAN": [{"neighbours": "4 O at 1.65 to 1.66 Å", "Bader_charge_e": 3.2}]}, {"line": "O 1s", "atom": "O3", "which": "the O whose bonds the defect changes most, or one of several such, which is on or near a site of its own, 1.6 Å from the nearest part of the defect", "neighbours_in_r²SCAN": "1 Si at 1.64 Å, 1 Be at 1.78 Å and 1 Ga at 2.02 Å", "Bader_charge_in_r²SCAN_e": -1.57, "against": "the line of O on the same kind of site in the perfect crystal", "shift_eV": {"r²SCAN": 0.31, "HSE06": 0.27, "PBEsol": 0.26}, "shift_from_the_mean_line_of_all_its_sites_eV": {"r²SCAN": 0.43, "HSE06": 0.4, "PBEsol": 0.37}, "agreement_between_methods": "The three methods agree on the sign. They span 0.05 eV, or 18% of their mean size.", "parts_in_r²SCAN_eV": {"initial_state": -0.09, "screening": 0.4}, "alignment_and_images_included_in_r²SCAN_eV": -0.06, "reference_sites_in_r²SCAN": [{"share": 0.33, "neighbours": "4 Ga at 1.87 to 2.08 Å", "Bader_charge_e": -1.31, "shift_from_the_mean_eV": 0.1}, {"is_this_atom's": true, "share": 0.33, "neighbours": "3 Ga at 1.84 to 1.94 Å", "Bader_charge_e": -1.3, "shift_from_the_mean_eV": 0.12}, {"share": 0.33, "neighbours": "3 Ga at 1.84 to 1.94 Å", "Bader_charge_e": -1.3, "shift_from_the_mean_eV": -0.22}]}], "structure_in_r²SCAN": {"shape": "One Be lies on a 4-fold site of Ga, with 4 O at 1.65 to 1.78 Å. One Si lies on a 4-fold site of Ga, with 4 O at 1.64 to 1.67 Å. Those two atoms are 2.92 Å apart. The site of Ga that holds Be is of kind 1 of 2, which has 4 O at 1.84 to 1.87 Å in the perfect crystal. The site of Ga that holds Si is of kind 1 of 2, which has 4 O at 1.84 to 1.87 Å in the perfect crystal.", "largest_force_eV_per_Å": 0.03, "triplet_above_the_closed_shell_at_this_structure_and_k_point_eV": 3.55, "nearest_and_most_shifted_atoms": {"columns": "atom, x, y and z (Å from the defect's middle), Bader charge (e), and initial-state shift (eV; Be 1s, Ga 2p, O 1s and Si 2p) from its own site in the perfect crystal, or for one of the defect's own atoms from its reference", "rows": ["Be1 -0.002 1.462 -0.002 +1.75 +0.67", "Si2 0.002 -1.462 0.002 +3.20 -0.42", "O3 0.846 -0.079 0.248 -1.57 -0.09", "O4 0.915 2.801 0.294 -1.40 -0.67", "O5 -0.433 -1.544 -1.589 -1.49 +0.41", "O6 -0.417 1.464 -1.604 -1.42 -0.71", "O7 -1.235 -1.525 1.115 -1.50 +0.08", "O8 0.881 -2.859 0.262 -1.47 +0.54", "O9 -1.268 1.470 1.222 -1.40 -0.65", "Ga10 0.019 4.380 0.028 +1.91 -0.16", "Ga11 -0.026 -4.507 0.006 +1.92 +0.31", "Ga12 -0.138 0.014 -2.813 +1.99 +0.08", "Ga13 -0.141 2.940 -2.813 +1.98 -0.10", "Ga14 -3.153 1.485 0.579 +1.99 -0.11", "Ga15 2.830 -0.035 0.623 +1.99 +0.14", "Ga16 2.805 2.953 0.624 +1.99 -0.08", "Ga17 -0.125 -3.070 -2.928 +2.00 +0.20", "Ga18 2.897 -3.037 0.628 +2.00 +0.23"]}, "references": {"Be_Ga(-1)": "One Be lies on a 4-fold site of Ga, with 4 O at 1.65 to 1.83 Å. The site of Ga that holds Be is of kind 1 of 2, which has 4 O at 1.84 to 1.87 Å in the perfect crystal.", "Si_Ga(+1)": "One Si lies on a 4-fold site of Ga, with 4 O at 1.65 to 1.66 Å. The site of Ga that holds Si is of kind 1 of 2, which has 4 O at 1.84 to 1.87 Å in the perfect crystal."}, "primitive_cell_Å": ["0.0000 3.0398 0.0000", "-1.3888 0.0000 5.6410", "6.1283 -1.5199 0.0022"], "supercell_matrix": [[-2, -2, -1], [-4, 1, 0], [1, -1, -2]], "nearest_image_Å": 12.6}, "run_times": ["r²SCAN relaxation in VASP, with core levels and a triplet's single point, 3 runs (170 atoms): 1,729 to 2,026 s each on 16 vCPUs (AMD EPYC).", "r²SCAN relaxation of the perfect cell in VASP, with core levels (170 atoms): 1,010 s on 16 vCPUs (AMD EPYC).", "r²SCAN single point in VASP, and its Bader charges in critic2, 4 runs (170 atoms): 614 to 1,008 s each on 16 vCPUs (AMD EPYC).", "r²SCAN single points without a core hole and with each, in VASP, from a semilocal warm-up, 4 runs (170 atoms): 930 to 1,918 s each on 16 vCPUs (AMD EPYC, Intel Xeon).", "HSE06 single point without a core hole, in VASP, from a semilocal warm-up, 4 runs (170 atoms): 2,059 to 2,728 s each on 16 vCPUs (AMD EPYC, Intel Xeon).", "HSE06 single point with a core hole, in VASP, from a semilocal warm-up, 8 runs (170 atoms): 1,793 to 3,815 s each on 16 vCPUs (AMD EPYC, Intel Xeon).", "PBEsol single points without a core hole and with each, in VASP, from a semilocal warm-up, 4 runs (170 atoms): 457 to 3,500 s each on 16 vCPUs (AMD EPYC, Intel Xeon).", "PBEsol single point without a core hole, in VASP, from a semilocal warm-up (170 atoms): 371 s on 16 vCPUs (AMD EPYC)."]}